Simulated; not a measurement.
{"formula": "LuTa3O9", "space_group": "P2_1/m", "property": "surface energy and band edges", "of": {"face": "(1 0 -1)", "termination": "Lu, with 2 O at 0.18 Å beneath it as cut"}, "method": {"name": "r²SCAN on a slab, with HSE06 for the band edges that are marked so", "program": "dft", "known_error": "In our tests on ten faces, ionisation energies were on average 0.4 eV off in HSE06 and 0.8 in r²SCAN, and up to 1.1 and 1.7 too low (MgO), and seven faces' affinities 0.3 and 0.4 eV off on average, and up to 0.9 and 1.2; the surface energy is untested."}, "notes": ["The band edges are the crystal's own, and leave out the face's states in the gap.", "The cut breaks 5.7 Lu–O (2.30 Å) and 5.7 Ta–O (1.95 Å) bonds per nm², for the two new faces together.", "The slab is bare and stoichiometric. A learned potential (PET-OMat) chose its cut and starting positions, from which r²SCAN relaxed it, with its middle held. A reconstruction may have been missed.", "The values leave out spin–orbit coupling.", "The remaining notes are on the crystal's structure and ground state.", "In a wide-gap oxide of Ti, V, Nb, Ta, Mo or W, the gap in r²SCAN is typically 0 to 15% below the measured edge of absorption, by our tests."], "caution": "The crystal's structure or ground state is in some doubt; see the notes after the results.", "structure": {"cell": {"a": 5.192, "b": 7.406, "c": 8.219, "beta": 92.52}, "sites": [["Lu", "2e", 0.0325, 0.25, 0.4344], ["Ta", "2a", 0, 0, 0], ["Ta", "4f", 0.4715, 0.0079, 0.6968], ["O", "2e", 0.1049, 0.25, 0.9771], ["O", "2e", 0.3269, 0.25, 0.651], ["O", "2e", 0.4158, 0.25, 0.313], ["O", "4f", 0.1443, 0.5673, 0.7829], ["O", "4f", 0.2557, 0.5461, 0.4669], ["O", "4f", 0.3292, 0.5588, 0.1187]], "relaxed_in": "r²SCAN", "starting_structure": "a calculated one from the Materials Project", "slab": {"atoms": 130, "thickness_A": 22.4, "surface_cell": {"a": 7.41, "b": 9.53, "gamma": 90.0}}}, "values": {"surface_energy_J_per_m2": 1.22, "ionisation_energy_eV": 6.51, "electron_affinity_eV": 2.57, "ionisation_energy_hse06_eV": 7.22, "electron_affinity_hse06_eV": 2.24, "gap_at_face_eV": 3.45, "filled_surface_states_above_valence_top_eV": 0.48, "tensile_surface_stress_averaged_over_directions_N_per_m": 1.2, "outer_atoms_move_out_from_slab_middle_A": {"Lu": -0.28}}, "ground_state": {"method": "r²SCAN", "program": "dft", "energy_above_hull_meV_per_atom": 5, "magnetic_order": "none"}, "notes_on_the_results": {"notes": ["Another cut of this face gives 1.24 J/m².", "The remaining notes are on the crystal's structure and ground state.", "Learned potentials relaxed some other structures of this formula and put them higher, and DFT didn't calculate them, so one may still be lower."]}, "run_times": {"this_property": ["The learned potential PET-OMat, first guess at the structure, which DFT may not use (26 atoms): 13 s on 4 vCPUs (AMD EPYC).", "The learned potential PET-OMat, screening and relaxations of candidate slabs, 4 runs: from 1.9 min (at most 128 atoms, 1 face) to 16 min (at most 128 atoms, 13 faces) on 16 vCPUs, summing to 34 min.", "r²SCAN relaxation in a fixed cell, 8 runs (cell with vacuum): from 31 s (52 atoms, 12 k-points, 8 steps) to 1.7 min (156 atoms, 6 k-points, 7 steps) on 16 vCPUs (AMD EPYC), summing to 8.1 min.", "r²SCAN single point, 11 runs (cell with vacuum): from 18 s (104 atoms, 2 k-points) to 64 s (156 atoms, 6 k-points) on 16 vCPUs, summing to 5.8 min.", "r²SCAN single point, 4 runs: from 17 s (26 atoms, 36 k-points) to 37 s (52 atoms, 6 k-points, cell with vacuum) on 4 vCPUs (AMD EPYC), summing to 1.7 min.", "r²SCAN single point with band energies, 4 runs (cell with vacuum): from 50 s (78 atoms, 12 k-points, bands at 22 k-points) to 2.4 min (156 atoms, 6 k-points, bands at 14 k-points) on 16 vCPUs (AMD EPYC), summing to 6.5 min.", "r²SCAN single point with band energies, 2 runs (26 atoms, bands at 1 k-point): 18 s (16 k-points) and 19 s (24 k-points) on 4 vCPUs (AMD EPYC).", "HSE06 single point with band energies (26 atoms, 16 k-points, bands at 6 k-points): 38 s on 16 vCPUs (AMD EPYC).", "HSE06 single point, 4 runs (cell with vacuum): from 86 s (52 atoms, 6 k-points) to 2.7 min (78 atoms, 4 k-points) on 16 vCPUs (AMD EPYC), summing to 8.0 min.", "Together these used 17 vCPU-hours.", "These runs were for 4 cuts of its faces together."]}}